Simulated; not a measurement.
{"formula": "MgFe3Rh4", "space_group": "Pmmm", "property": "optical response and colour of a metal", "method": {"name": "r²SCAN", "program": "dft", "known_error": "In our tests on 21 metals, its reflectance near 633 nm missed the measured one by 4 percentage points in the median, but by 19 to 28 in copper, TiN and AuAl₂, and in an earlier test by 38 in VN."}, "notes": ["The spectrum is that of independent particles, without local fields or spin–orbit coupling. The free electrons' damping isn't calculated, but taken as 0.1 eV. The transitions between bands are smeared by 0.1 eV, and their lifetimes, which would smooth peaks and dips, are left out.", "A reflectance is a flat surface's at normal incidence, and the colour is that of its mirror reflection in daylight. They and ε are means over polarisations. The film is free-standing and has that mean ε, and the sunlight is AM1.5G. The sphere is far smaller than the wavelength, and a value for a range is a mean over photon energy.", "These are the figures of the magnetic order that is given, and can change much with that order. The plasma energy and colour can be far off if the moments are false.", "The lowest plasmon is taken as the first energy at which ε₁ rises through zero with an ε₂ under 2, or under 5 if that zero is sharp.", "The remaining notes are on the crystal's structure and ground state.", "r²SCAN puts the magnetic metals Cr, Fe and Co too low in energy beside many of their compounds, so one that has been made can seem unstable, most of all where that element is among its competing phases.", "r²SCAN can give a metal moments that are too large, or that the real one lacks, and can choose the wrong order."], "caution": "The crystal's structure or ground state is in some doubt; see the notes after the results.", "structure": {"cell": {"a": 3.006, "b": 4.273, "c": 8.527}, "sites": [["Mg", "1a", 0, 0, 0], ["Fe", "1c", 0, 0, 0.5], ["Fe", "2r", 0, 0.5, 0.2478], ["Rh", "1f", 0.5, 0.5, 0], ["Rh", "1h", 0.5, 0.5, 0.5], ["Rh", "2s", 0.5, 0, 0.2604]], "relaxed_in": "r²SCAN", "starting_structure": "a calculated one from the Alexandria database"}, "values": {"unscreened_plasma_energy_of_free_electrons_eV": 4.52, "least_unscreened_plasma_energy_over_polarisations_eV": 4.29, "polarisation_of_plasmon_and_onset": "along a", "lowest_plasmon_eV": null, "interband_onset_eV": null, "reflectance_percent": {"450 nm": 61, "550 nm": 60, "633 nm": 59, "650 nm": 58}, "permittivity_at_633_nm": {"ε1": 5.7, "ε2": 32}, "interband_ε2": {"0.5 eV": 11, "0.75 eV": 11, "1 eV": 21, "1.25 eV": 29, "1.5 eV": 33, "2 eV": 32, "3 eV": 20, "5 eV": 5.7}, "colour_CIELAB": {"L*": 82, "a*": 0, "b*": -1, "C*": 1}, "sunlight_absorbed_by_an_opaque_piece_percent": 42, "daylight_through_a_10_nm_film_percent": 14, "width_of_hyperbolic_range_eV": 0.0, "absorption_of_a_small_sphere_in_water_um2_per_um3": {"400 to 700 nm": 9.8, "700 to 1350 nm": 3.3}, "mean_interband_ε2_from_800_to_2500_nm": 21}, "ground_state": {"method": "r²SCAN", "program": "dft", "energy_above_hull_meV_per_atom": 10, "magnetic_order": "ferromagnetic"}, "notes_on_the_results": {"notes": ["The free electrons' plasma energy is 4.52 eV (4.8 along a, 4.4 along b and 4.3 along c). The plasmon is given for light polarised along a, where the crystal conducts best. That polarisation's ε₁ first rises through zero at 0.77 eV, but with an ε₂ of 19 that is too damped to count as a plasmon. That polarisation has no plasmon up to 24 eV.", "Up to 8 eV, the mean ε₂ of the transitions between bands has a local peak of 35 at 1.7 eV. For light polarised along a, the ε₂ of the transitions between bands is already over 1 at 0.3 eV, the lowest energy that is looked at, so no onset is given.", "At 633 nm, depending on the polarisation, it reflects 55% along a, 60% along b and 60% along c, a contrast of 5 points.", "Between 0.5 and 5 eV, a small sphere of it in water absorbs with its most prominent peak at 0.72 eV, where its cross-section for each volume is 5.0 μm² per μm³ and ε is −2.6 + 13i for the polarisation that absorbs most. By 5 eV that cross-section has risen further, to 89. The sphere's plasmon needs ε₁ near −3.5 and a small ε₂.", "From 2.15 eV to 2.43 eV, ε₁ is negative for one polarisation and positive for another. But to count as hyperbolic it has to be larger in size than ε₂ in both, and no such range is 0.05 eV wide. Within that stretch it comes nearest at 2.32 eV, where ε is 3.5 + 31i along a, −3.1 + 29i along b and 0.31 + 30i along c.", "The remaining notes are on the crystal's structure and ground state.", "The crystal lies 10 meV per atom above another structure of this formula, one built by analogy with a form of MgRh₄Zn₃, in space group R-3m.", "The ground state leaves out spin–orbit coupling, which is strong on Rh, and can change or remove the moments, and with them the order and any gap."]}, "run_times": {"this_property": ["r²SCAN single point with independent-particle optics (8 atoms, 800 k-points, 400-point k-mesh for the optics, 141 bands, k·p interpolation between the k-points, spin-polarised): 1.7 min on 16 vCPUs (Intel Xeon)."]}}